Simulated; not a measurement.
{"formula": "La4Bi2N2S", "space_group": "C2/m", "property": "orbital make-up of the electronic states", "method": {"name": "r²SCAN+rVV10, with Löwdin's projections of the states", "program": "our DFT code", "known_error": "In our tests on 61 crystals, our DFT code and VASP agreed within 0.05 eV on a centre and 1 point on a share nine times in ten, but another choice of orbitals often changes a share by 10 to 60% of itself, and typically moves a centre by 0.1 eV, or by 0.3 for an early metal's d and 0.7 for a metal's p."}, "notes": ["Our DFT code projects the states on free atoms' orbitals, made orthogonal by Löwdin's method, and our own script averages over energy, so counts and shares are approximate.", "A shell's centre is the mean energy of the middle 80% of its filled states, over all its element's atoms, and its marks are the means around their 10% and 90% points. Its count includes its share of the bonds, so a formally empty shell has one too.", "What a shell has below the lowest energy that is counted, as in the 2s bands of N, O and F, is left out, so its count can be short.", "Energies are from the Fermi level, and states are counted down to −12 eV, or −17 for Bi 6s. A shell may have gaps between its marks, so its centre is a mean and needn't be a level. Weight in a distant band can pull a mark far out, and the centre too.", "Densities of states are of both spins, and are converged to about 5%, except beside narrow peaks and in dips. Those at the Fermi level are averaged over about 0.1 eV, so beside a steep edge they take in its tail.", "The rest of the states lies in shells that aren't named, such as most elements' outer s, or in no orbital, as between the atoms. Most metals' empty p shells aren't projected on, so their neighbours' counts and shares take in part of that weight.", "The d shell of La is wide enough to take in part of the neighbours' states, so its weight in the filled states and at the Fermi level can be too high.", "The f shell of La is empty in the free atom, so its count is mixed in from other states, and its weight in the filled states and at the Fermi level depends much on the projection.", "These states are calculated without spin–orbit coupling, which would split Bi 6p."], "structure": {"cell": {"a": 15.075, "b": 4.334, "c": 8.148, "beta": 110.57}, "sites": [["La", "4i", 0.2129, 0, 0.1447], ["La", "4i", 0.4736, 0, 0.2172], ["Bi", "4i", 0.1114, 0, 0.5362], ["N", "4i", 0.3272, 0, 0.0102], ["S", "2a", 0, 0, 0]], "relaxed_in": "r²SCAN+rVV10", "starting_structure": "a calculated one from the Alexandria database"}, "values": {"filled_shells": {"La 5d": {"electrons_per_atom": 1.6, "centre_eV": -2.84, "lower_mark_eV": -6.6, "upper_mark_eV": -1.3}, "La 4f": {"electrons_per_atom": 0.2, "centre_eV": -2.12, "lower_mark_eV": -4.1, "upper_mark_eV": -0.9}, "Bi 6s": {"electrons_per_atom": 1.7, "centre_eV": -10.52, "lower_mark_eV": -11.2, "upper_mark_eV": -9.3}, "Bi 6p": {"electrons_per_atom": 3.6, "centre_eV": -1.93, "lower_mark_eV": -3.3, "upper_mark_eV": -0.8}, "N 2p": {"electrons_per_atom": 3.8, "centre_eV": -2.47, "lower_mark_eV": -3.1, "upper_mark_eV": -1.6}, "S 3p": {"electrons_per_atom": 4.5, "centre_eV": -4.06, "lower_mark_eV": -4.4, "upper_mark_eV": -2.5}}, "states_at_the_fermi_level_per_eV_per_atom": 0.22, "mean_states_per_eV_per_atom_in_ranges_from_the_fermi_level": {"−1.5 to 0 eV": 0.31, "−0.3 to 0 eV": 0.15, "0 to 0.3 eV": 0.27, "0 to 1.5 eV": 0.32}, "shares_at_the_fermi_level_percent": {"Bi 6p": 55, "La 5d": 28, "La 4f": 6, "N 2p": 3, "Bi 6s": 1, "the rest": 6}, "states_at_the_fermi_level_per_eV_per_atom_of_its_element": {"La 5d": 0.14, "La 4f": 0.029, "Bi 6s": 0.012, "Bi 6p": 0.53, "N 2p": 0.033, "S 3p": 0.007}}, "ground_state": {"method": "r²SCAN+rVV10", "program": "our DFT code", "energy_above_hull_meV_per_atom": 25, "magnetic_order": "none"}, "notes_on_the_results": {"notes": ["Within 1.5 eV of the Fermi level the density of states, per eV and atom and averaged over about 0.1 eV, is highest (0.69) at the upper end of that range. Within 1.5 eV of the Fermi level it is lowest (0.084) at −0.50 eV."]}, "run_times": {"this_property": ["Our DFT code, r²SCAN+rVV10 single point with density of states (9 atoms, 405 k-points, 2,304-point k-mesh for the density of states): 68 s on 16 vCPUs (AMD EPYC)."]}}